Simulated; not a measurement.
{"formula": "Mg2BrCl3", "space_group": "R-3m", "property": "point defect", "of": {"defect": "Cl on Br's site"}, "method": {"name": "HSE06 supercell at one k-point, with the atoms held where r²SCAN+rVV10 left them after a search in PBEsol, and corrected for its size", "program": "VASP 6.6.1, with our DFT code for the band gap and the permittivities, and pydefect 0.10.1 for the correction"}, "notes": ["Charges from +2 to −2 were calculated, in a supercell of 48 atoms whose images lie 10.4 Å apart. There, at one mean-value k-point, away from Γ, VASP relaxed 17 defect structures with PBEsol, and then, with r²SCAN+rVV10, the best at each charge that the defect held. A relaxation stops, often at its first step in the second functional, once it is predicted to gain under 4 meV more in the first or 8 meV in the second, and that gain is counted. One that runs out of steps may have up to 50 meV left. The size correction (after Kumagai and Oba) uses a static permittivity of 3.5 to 6.3 by axis.", "An electron that might trap itself beside it wasn't sought.", "The remaining notes are on the crystal's structure and ground state.", "The gap of a halide in r²SCAN+rVV10 is typically 25 to 35% too narrow, by our tests."], "caution": "Some of these results are doubtful; see the notes after them.", "values": {"stable_charges": null, "transition_levels": null}, "structure": {"cell": {"a": 7.346, "c": 18.01}, "sites": [["Mg", "3a", 0, 0, 0], ["Mg", "9e", 0.5, 0, 0], ["Br", "6c", 0, 0, 0.2459], ["Cl", "18h", 0.1657, 0.8343, 0.5921]], "relaxed_in": "r²SCAN+rVV10", "starting_structure": "a calculated one from the Alexandria database"}, "ground_state": {"method": "r²SCAN+rVV10", "program": "our DFT code", "energy_above_hull_meV_per_atom": 5, "magnetic_order": "none"}, "notes_on_the_results": {"notes": ["VASP then ran HSE06 on two of the defect's structures and on the perfect cell, with the atoms held. Those are the states that were stable in r²SCAN or might become so, and the hybrid hasn't tested any other charge. The valence-band top is the perfect cell's highest level, moved by r²SCAN's step from its k-point to the true top, and the gap of 6.5 eV is HSE06's by our DFT code.", "Its levels in HSE06 aren't settled, since the study in r²SCAN, with self-interaction taken out, traps a hole on it, and the hybrid binds it less than that study does, and by under 0.6 eV if at all, on a structure from that study.", "Counting from the valence-band top, the study from r²SCAN+rVV10's energies, in the same gap, has (+1/0) at 0.68 eV. That study's energy at a charge of +1 isn't plain r²SCAN's, whose self-interaction tends to spread a carrier. The trapped hole's energy is taken from its orbital, as calculated in the same structure without that carrier. Not all of that study's levels are settled.", "These further numbers aren't settled. By HSE06's own states, at +1 and 0, (+1/0) lies 0.22 eV inside the valence band, and the charge is 0 throughout the gap."], "on_the_method": {"known_error": "This sort of defect wasn't checked systematically, but donors' levels deeper than 0.1 eV were 0.3 eV from measured ones on average, and anion vacancies' 0.5 eV."}}, "run_times": {"this_property": ["Our DFT code, r²SCAN single point, 2 runs (12 atoms): 6 s (3×3×3 k-mesh) and 7 s (5×5×5 k-mesh) on 4 vCPUs.", "Our DFT code, r²SCAN single point with band energies, 3 runs (12 atoms): from 6 s (3×3×3 k-mesh, bands at 3 k-points) to 8 s (4×4×4 k-mesh, bands at 4 k-points) on 4 vCPUs, summing to 22 s.", "Our DFT code, HSE06 single point (12 atoms, 25 k-points): 17 s on 16 vCPUs (Intel Xeon).", "Our DFT code, r²SCAN DFPT Γ-point phonons, permittivity and Born charges with their ground state (12 atoms, 3×3×3 k-mesh, further k-points of its own for the field's response): 21 s on 16 vCPUs (Intel Xeon).", "pydefect, finite-size charge corrections, 24 runs: 1 to 3 s each on 4 vCPUs, summing to 56 s.", "Its runs, timed or not, include those on the perfect crystal, and the semilocal search for the defect's structures."]}}